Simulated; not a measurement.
{"formula": "MgHg2S3", "space_group": "Cmc2_1", "property": "second-order optical susceptibility", "method": {"name": "r²SCAN perturbation theory to third order, for the electrons at low frequency with the ions held, on the structure from r²SCAN+rVV10", "program": "The DFT code, with our own scripts for the figures over directions", "known_error": "In our tests on CdTe, ZnGeP₂, GaAs and ZnO, whose gaps in r²SCAN are under 1.5 eV, the largest entries were 1.2, 1.2, 1.35 and 3.2 times those measured with infrared light (ZnO's by Zu et al., arXiv:2304.14532), and a smaller entry was far rougher."}, "notes": ["The response has local fields but no excitons, and keeps r²SCAN's own gap, which is about 1.2 eV on its k-mesh, though a mesh can miss the band edges.", "d is half of χ⁽²⁾, in Voigt's notation with x, y and z along a, b and c. Symmetry, and Kleinman's at low frequency, gives the entries that aren't listed, and all change sign in the inverted crystal.", "A powder's d is Kurtz and Perry's root mean square over orientations, which ignores phase matching. The largest d is a size, without its sign.", "The tests that give the known error had no compound of Hg.", "The values leave out spin–orbit coupling.", "The remaining notes are on the crystal's structure and ground state.", "Without spin–orbit coupling, a narrow gap in r²SCAN+rVV10 of a compound of Sb, Te, Hg or Tl can be too wide as well as too narrow."], "values": {"powder_d_pm_per_V": 17.1, "largest_d_with_pump_and_harmonic_polarised_alike_pm_per_V": 29.2, "light_polarised_for_that_d": "along c", "d_pm_per_V": {"d33": 29.2, "d32": -17.9, "d31": -14.4}, "refractive_indices_for_light_polarised": {"along a": 2.492, "along b": 2.502, "along c": 2.521}, "miller_ratio_pm_per_V": 0.116}, "structure": {"cell": {"a": 12.297, "b": 7.113, "c": 6.719}, "sites": [["Mg", "4a", 0, 0.1656, 0], ["Hg", "8b", 0.1652, 0.3282, 0.4989], ["S", "4a", 0, 0.1514, 0.3625], ["S", "8b", 0.1608, 0.3306, 0.8799]], "relaxed_in": "r²SCAN+rVV10", "starting_structure": "a calculated one from the Alexandria database"}, "ground_state": {"method": "r²SCAN+rVV10", "program": "dft", "energy_above_hull_meV_per_atom": 53, "magnetic_order": "none"}, "notes_on_the_results": {"notes": ["Miller's ratio is the powder's d over the cube of the mean linear susceptibility. The run bounds its own numerical error at 0.01 pm/V in an entry of d."]}, "run_times": {"this_property": ["r²SCAN DFPT Raman tensors and χ⁽²⁾ with their ground state (12 atoms, 4×4×4 k-mesh, 7×7×7 k-mesh for the density and further k-points of its own for the field's response): 10 min on 16 vCPUs (AMD EPYC)."]}}